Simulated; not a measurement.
{"series": "recombinative desorption, as the cover of the other sites changes (reaction: Cl* + H* → HCl(g); crystal: Si; face: (001)-2×1; a guest atom: with one Sn atom in the nearest like top site that isn't bonded to the site; at the two atoms of one dimer (Si–Cl and Si–H))", "what_changes": "the cover of the other sites", "about": "These values are gathered from the members' own records, and the series may have further members that aren't given here. A pair of members is compared in the methods that have both. The methods disagree on it if two put it in opposite orders, each by more than any stated margin, and it's otherwise too close to tell if one is within that margin. Signs are counted likewise. A percentage is null where the mean size is within the margin. Agreement between methods doesn't show that they're right.", "quantities": [{"quantity": "the largest rise on the whole way from the reactants to the products, any desorption included, in eV", "methods_and_checks": ["Plane-wave PAW DFT on slabs in the DFT code, with no zero-point terms. A learned potential proposed the structures, r²SCAN+rVV10 converged them, and any other method is a single point on those. This sort of step missed our check against measurements. Against 6 measured barriers to the desorption of H₂ from Si, Ge and diamond, and of HCl and HBr from Ge, with zero-point terms added and the lowest of our mechanisms for each, r²SCAN+rVV10 was off by 0.33 eV on average (15% of their mean size), and too high in 4. On the same structures the error was 0.34 eV (15%) in HSE06-D3(BJ), 0.43 eV (19%) in rev-vdW-DF2, 0.49 eV (21%) in RPBE. Of 8 differences over 0.3 eV between those cases, r²SCAN+rVV10 had the right sign in 8, and was off by 0.63 eV (39%) on average. Most of the references rest on desorption peaks with an assumed prefactor, and are uncertain by about 15%. The largest misses, on diamond, are each for one mechanism. RPBE has no dispersion term, so can put a state that dispersion binds, as it does a large adsorbed molecule, far too high. The methods' agreement is therefore also counted without it."], "members": [{"member": "H", "note": "No saddle was found.", "r²SCAN+rVV10": 3.07, "HSE06-D3(BJ)": 3.03, "rev-vdW-DF2": 2.81, "RPBE": 2.48}, {"member": "none", "note": "No saddle was found.", "r²SCAN+rVV10": 2.88, "HSE06-D3(BJ)": 2.81, "rev-vdW-DF2": 2.63, "RPBE": 2.27}], "agreement": {"margin": 0.03, "all methods but RPBE": {"on_each_member's_sign": {"agree": 2, "disagree": 0}, "on_each_pair's_order": {"agree": 1, "disagree": 0}}, "all methods": {"on_each_member's_sign": {"agree": 2, "disagree": 0}, "on_each_pair's_order": {"agree": 1, "disagree": 0}}, "HSE06-D3(BJ) against r²SCAN+rVV10": {"on_each_member's_sign": {"agree": 2, "disagree": 0}, "on_each_pair's_order": {"agree": 1, "disagree": 0}, "mean_difference": -0.055, "mean_absolute_difference_as_percent_of_the_mean_size": 1.8, "mean_absolute_difference_in_changes_between_members_as_percent_of_their_mean_size": 15.8}, "rev-vdW-DF2 against r²SCAN+rVV10": {"on_each_member's_sign": {"agree": 2, "disagree": 0}, "on_each_pair's_order": {"agree": 1, "disagree": 0}, "mean_difference": -0.255, "mean_absolute_difference_as_percent_of_the_mean_size": 8.6, "mean_absolute_difference_in_changes_between_members_as_percent_of_their_mean_size": 5.3}, "RPBE against r²SCAN+rVV10": {"on_each_member's_sign": {"agree": 2, "disagree": 0}, "on_each_pair's_order": {"agree": 1, "disagree": 0}, "mean_difference": -0.6, "mean_absolute_difference_as_percent_of_the_mean_size": 20.2, "mean_absolute_difference_in_changes_between_members_as_percent_of_their_mean_size": 10.5}}}, {"quantity": "the reaction energy, in eV", "methods_and_checks": ["Plane-wave PAW DFT on slabs in the DFT code, with no zero-point terms. A learned potential proposed the structures, r²SCAN+rVV10 converged them, and any other method is a single point on those. This sort of step missed our check against measurements. Against 6 measured barriers to the desorption of H₂ from Si, Ge and diamond, and of HCl and HBr from Ge, with zero-point terms added and the lowest of our mechanisms for each, r²SCAN+rVV10 was off by 0.33 eV on average (15% of their mean size), and too high in 4. On the same structures the error was 0.34 eV (15%) in HSE06-D3(BJ), 0.43 eV (19%) in rev-vdW-DF2, 0.49 eV (21%) in RPBE. Of 8 differences over 0.3 eV between those cases, r²SCAN+rVV10 had the right sign in 8, and was off by 0.63 eV (39%) on average. Most of the references rest on desorption peaks with an assumed prefactor, and are uncertain by about 15%. The largest misses, on diamond, are each for one mechanism. RPBE has no dispersion term, so can put a state that dispersion binds, as it does a large adsorbed molecule, far too high. The methods' agreement is therefore also counted without it."], "members": [{"member": "H", "r²SCAN+rVV10": 3.07, "HSE06-D3(BJ)": 3.03, "rev-vdW-DF2": 2.81, "RPBE": 2.48}, {"member": "none", "r²SCAN+rVV10": 2.88, "HSE06-D3(BJ)": 2.81, "rev-vdW-DF2": 2.63, "RPBE": 2.27}], "agreement": {"margin": 0.03, "all methods but RPBE": {"on_each_member's_sign": {"agree": 2, "disagree": 0}, "on_each_pair's_order": {"agree": 1, "disagree": 0}}, "all methods": {"on_each_member's_sign": {"agree": 2, "disagree": 0}, "on_each_pair's_order": {"agree": 1, "disagree": 0}}, "HSE06-D3(BJ) against r²SCAN+rVV10": {"on_each_member's_sign": {"agree": 2, "disagree": 0}, "on_each_pair's_order": {"agree": 1, "disagree": 0}, "mean_difference": -0.055, "mean_absolute_difference_as_percent_of_the_mean_size": 1.8, "mean_absolute_difference_in_changes_between_members_as_percent_of_their_mean_size": 15.8}, "rev-vdW-DF2 against r²SCAN+rVV10": {"on_each_member's_sign": {"agree": 2, "disagree": 0}, "on_each_pair's_order": {"agree": 1, "disagree": 0}, "mean_difference": -0.255, "mean_absolute_difference_as_percent_of_the_mean_size": 8.6, "mean_absolute_difference_in_changes_between_members_as_percent_of_their_mean_size": 5.3}, "RPBE against r²SCAN+rVV10": {"on_each_member's_sign": {"agree": 2, "disagree": 0}, "on_each_pair's_order": {"agree": 1, "disagree": 0}, "mean_difference": -0.6, "mean_absolute_difference_as_percent_of_the_mean_size": 20.2, "mean_absolute_difference_in_changes_between_members_as_percent_of_their_mean_size": 10.5}}}]}